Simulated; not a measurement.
{"formula": "HoAl", "space_group": "Pbcm", "property": "electric field gradients and quadrupole couplings", "method": {"name": "r²SCAN", "program": "our DFT code", "known_error": "In our tests on 74 crystals, 83 quadrupole couplings of various elements lay typically 10% from the measured ones, and within 25% four times in five, though small ones can be far off."}, "notes": ["The gradients are for atoms at rest. Vzz is the tensor's principal value of largest size. A coupling is the size of eQVzz/h, for the isotope's tabulated quadrupole moment Q (Stone, IAEA, INDC(NDS)-0833, 2021). A site's number counts its element's sites in the structure's order.", "In our tests on five metals of lanthanides with 4f in the core, each relaxed in both codes, our DFT code's and VASP's gradients at atoms other than the lanthanide and Pt differed by up to a quarter, and small ones and their asymmetries by more.", "Any hyperfine field from the 4f moments of Ho is left out.", "The remaining notes are on the crystal's structure and ground state.", "Ho is calculated as trivalent, with its 4f electrons held in the core, so their moment and levels are left out. Its PAW file is pslibrary's, regenerated with an added f projector that was set by agreement with VASP."], "caution": "Some of these results are doubtful; see the notes after them.", "values": {"sites": {"Ho1": {"Vzz_1e21_V_per_m2": null}, "Ho2": {"Vzz_1e21_V_per_m2": null}, "Al1": {"Vzz_1e21_V_per_m2": 1.0, "asymmetry": 0.17, "Vzz_axis": "towards a neighbouring Al", "isotope": "27Al", "quadrupole_coupling_size_MHz": 3.55, "highest_NQR_line_MHz": 1.06}, "Al2": {"Vzz_1e21_V_per_m2": -1.61, "asymmetry": 0.34, "Vzz_axis": "at 83° to its shortest bond (to Al)", "isotope": "27Al", "quadrupole_coupling_size_MHz": 5.72, "highest_NQR_line_MHz": 1.68}}}, "structure": {"cell": {"a": 5.792, "b": 11.332, "c": 5.574}, "sites": [["Ho", "4d", 0.0983, 0.1671, 0.25], ["Ho", "4d", 0.3373, 0.4846, 0.25], ["Al", "4c", 0.5668, 0.25, 0], ["Al", "4d", 0.1621, 0.9013, 0.25]], "relaxed_in": "r²SCAN", "starting_structure": "a calculated one from the Materials Project"}, "ground_state": {"method": "r²SCAN", "program": "our DFT code", "energy_above_hull_meV_per_atom": 0, "magnetic_order_without_4f_moments": "none"}, "notes_on_the_results": {"notes": ["In 10²¹ V/m², Vzz comes out as +10.3 (asymmetry 0.95) at Ho1 and −10.7 (asymmetry 0.94) at Ho2. That isn't given as a value, since the 4f electrons are frozen as a round shell, which leaves out their own gradient.", "By Löwdin's projections, Al1's p orbital along the axis of Vzz holds 0.72 electrons, and the two across it 0.84 each on average; Al2's p orbital along the axis of Vzz holds 0.92 electrons, and the two across it 0.78 each on average. These counts move charge from anions to cations, so they compare only between sites with like neighbours, and to about 0.03 electron. In our tests an imbalance of under 0.2 electron followed the gradient poorly.", "Where the asymmetry is near 1, Vzz's sign and axis say little.", "The remaining notes are on the crystal's structure and ground state.", "Learned potentials relaxed some other structures of this formula and put them higher, and DFT didn't calculate them, so one may still be lower."]}, "run_times": {"this_property": ["Our DFT code, r²SCAN single point with electric field gradients, 2 runs (16 atoms): 9 s (252 k-points) and 14 s (512 k-points) on 16 vCPUs (AMD EPYC).", "Our DFT code, r²SCAN single point (16 atoms, 252 k-points): 12 s on 16 vCPUs (AMD EPYC).", "Together these used 9.3 vCPU-minutes."]}}